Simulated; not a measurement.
{"title": "Selective deposition: binding and first reactions of SiMe₂(NMe₂)₂ [bis(dimethylamino)dimethylsilane] on amorphous Si₃N₄ with 4.3 NH₂ and 4.3 NH per nm²", "notation": "A star marks what is bound to the surface. Me is methyl and NMe₂ is dimethylamido.", "series": [{"series": "Selective deposition: SiMe₂(NMe₂)₂ [bis(dimethylamino)dimethylsilane] on each surface", "what_changes": "the surface"}, {"series": "Selective deposition: each inhibitor on amorphous Si₃N₄ with 4.3 NH₂ and 4.3 NH per nm²", "what_changes": "the inhibitor"}], "method": {"slab": "The slab was cut from a glass that learned NEP potentials quenched from the melt, and that r²SCAN+rVV10 relaxed to zero stress. Its lower part is held, and the cut bonds there are capped with H. The learned PET-MAD-S 1.6 annealed both the glass and the slab's top, and r²SCAN+rVV10 then chose among several forms. For this record DFT relaxed all but the 39 held atoms of the slab's 105 (Si₃₁N₄₆H₂₈), in a periodic cell of 10.73 by 10.87 Å at 87° (1.16 nm²) that is 30 Å high.", "dft": "Plane-wave PAW DFT, with a cutoff of 510 eV (around which the plane waves fade out), the Γ point alone, Gaussian smearing of 0.01 eV and a dipole correction. Each gas is one molecule in a box, at the same cutoff. Structures were converged on r²SCAN+rVV10's own forces, to 0.03 eV/Å unless a doubt says otherwise, by our optimiser, in which a learned potential only chooses the next point. Each energy is then a single point with a search for lower electronic states, magnetic ones included. The values in HSE06-D3(BJ), optB88-vdW, rev-vdW-DF2 and ωB97M-V are such single points on r²SCAN+rVV10's structures, and not those methods' own minima or saddles.", "search_for_poses": "Poses of the whole molecule were proposed by the learned potential PET-MAD-S 1.6.0 and another learned potential, from 240 starts and by brief heating. DFT relaxed 7 of the lowest. The bound state is the lowest that stayed whole, of those and of the reactions' own starts, and a lower one may exist.", "search_for_reactions": "The sorts of reaction were chosen by rule, from the molecule's groups and the face's sites. Each was searched with the potential PET-MAD (PET-MAD-S 1.6, learned from r²SCAN without spin), with D3(BJ) added, from many docked starts at a few sites of each kind and from the lowest poses, by climbing from half-made bonds and by driving them. A second search with a learned potential proposed further paths. DFT followed the likeliest paths of the likeliest sorts, going by their tops and by how firmly their products are held. A product is its own path's, and a lower one may lie at another site. A saddle has a negative curvature in DFT, and was followed down on both sides. No barrier was searched for between the gas, the bound state and a path's own start. A lower path, or another reaction altogether, may exist.", "warnings": "The optimiser's points go through the program's interface for dynamics, which can warn of a trajectory's energy whenever the search jumps to an unrelated structure. A real change of electronic state at a given structure shows against its single point, and is then listed as a doubt.", "states": "All of these are r²SCAN+rVV10's, unless a key names another method. An atom's number is its place in the cell, and a bonded neighbour is any atom within about 1.3 times the sum of the covalent radii, which at a saddle can be a mere contact. Energies count from the surface before the step, with any arriving gas far away. An imaginary wavenumber is from DFT's curvature along a direction that the optimiser's model gave, so its size is a lower limit. A slab's gap and edges are those of the whole thin slab at its k-points, surface states and underside included, so they aren't the material's own. Where a molecule has no bound empty level, its LUMO is a state of its box. The dipole is the whole cell's, and is positive where its positive end is on top. Lists of vibrations hold the other atoms still, and so can give a smaller imaginary one. Positions are those of the molecule and the atoms that hold it, with the vacuum along +z."}, "known_errors": ["This method's transition states missed our check against measurements: r²SCAN+rVV10 put 18 of 19, mostly of small molecules on silicon and metals, lower against the gas than experiments do, and was off by 0.38 eV on average (76% of their mean size, or 3.7 decades in a rate at 250 °C), and rev-vdW-DF2 by 0.30 eV (59%). A second check judged r²SCAN+rVV10's mean errors by pass marks that we fixed beforehand. Its measurements are mostly of small molecules, and its desorptions mostly of weakly bound ones, near 200 K. The 55 free-energy barriers to desorption from metals were 22% off, mostly too high, which passes, but is no better than guessing one value for all (rev-vdW-DF2 was 30% off, mostly too low, and misses). Without Au and Ag r²SCAN+rVV10's error is 32%, which would miss. The 31 on bare oxides and graphite were 18% off, which passes (rev-vdW-DF2 was 29% off, and misses). The 20 prefactors of desorption were 1.5 decades off, mostly too high, which only just passes, but is no better than guessing one value for all. The 16 free-energy barriers to a first reaction on metals were 26% off, mostly too low, which misses (rev-vdW-DF2 was 26% off, mostly too low, and misses). The 14 free-energy barriers to a layer's decomposition on metals were 51% off, mostly too high, which misses, and is no better than guessing one value for all (rev-vdW-DF2 was 50% off, and misses). The worst was four times too high, in a perfect layer that left its fragments no free site, and 3 more layers gave no value. The 10 chances that a precursor reacts at a collision were 4.2 decades off, too high in 8, which misses, and is no better than guessing one value for all (rev-vdW-DF2 was 4.0 decades off, too high in 8, and misses). About half of those references are our estimates from the dose that saturates a face, whereas the calculation is for its best site. The 12 chances that H₂ or CH₄ reacts at a collision with a metal were 1.6 decades off, too high in 12, which passes (rev-vdW-DF2 was 1.0 decades off, too high in 10, and passes). The 43 full layers' densities were 27% off, which misses. On metals the outcome was right for 42 of 43 molecules that react on heating, and 18 of 27 that leave whole, which misses. Another 5 of its slowest cases hadn't ended. No rate was checked for a precursor of Mo, Ru or Hf, on a native oxide, or for any precursor on a layer.", "In r²SCAN+rVV10, 39 bound states moved by 0.02 eV on average (1% of the binding), and by 0.2 eV at most. The tops of 34 fastest reactions moved by 0.11 eV (11% of the barrier): four were lower by 0.1 to 0.5 eV, and three were higher, the worst by 0.8 and 1.2 eV. Once a slower reaction's top fell by 0.5 eV, which made it the fastest. Both searches share their potentials and their rules for sites, so they can miss the same path.", "Outside the rates, energies are electronic ones, extrapolated to no smearing, with no zero-point, thermal or entropy terms and no spin–orbit coupling. They hold for this slab and coverage, and the slab's size wasn't varied for this case.", "The face is one ideal slab, without steps, defects or impurities other than any that its description names, and it carries one such molecule in each cell.", "These are calculated steps on ideal slabs, and no forecast of whether or where a film grows, even where the methods agree. A rule that we built on such steps called 22 of 50 published cases of selective deposition rightly (44%), where always saying “no selectivity” gets 25.", "The Si₃N₄ slab isn't in its lowest form. The values here count from the slab as it was prepared, unless they say otherwise."], "doubts": ["This is one patch of 1.2 nm² of one glass, whose sites differ from each other and from other patches'. Its top has tetrahedra that share an edge, which may be unusually reactive."], "binding": {"value": {"quantity": "adsorption energy, which is negative where it binds. With its sign turned it's the barrier to desorption, if none lies in the way of adsorption", "eV": {"r²SCAN+rVV10": -0.75, "HSE06-D3(BJ)": -0.81, "optB88-vdW": -0.92, "rev-vdW-DF2": -0.66, "ωB97M-V": -0.87}, "agreement": "The slab's 5 methods with dispersion agree on the sign, and span 0.26 eV, or 35% of r²SCAN+rVV10's value."}, "relaxed_poses_above_the_lowest_in_r²SCAN+rVV10_eV": "0.00, 0.00, 0.02, 0.04, 0.10, 0.11, 0.18. These are the relaxations' own energies, before any search for a lower magnetic state.", "held_by": "1 hydrogen bond between its N and the face's H", "shortest_distances_Å": {"its N to the face's H": 2.31}, "states": {"the surface alone": {"bonded_neighbours_Å": {"H102": "N100 1.01"}, "bader_charges_e": {"H102": 0.38}, "gap_eV": {"r²SCAN+rVV10": 3.77, "HSE06-D3(BJ)": 4.4}, "band_edges_from_the_vacuum_eV": {"r²SCAN+rVV10": {"highest_filled": -4.53, "lowest_empty": -0.76}, "HSE06-D3(BJ)": {"highest_filled": -5.15, "lowest_empty": -0.75}}, "dipole_e_Å": 0.48}, "the free molecule": {"bonded_neighbours_Å": {"Si106": "N116 1.72, N125 1.72, C107 1.87, C111 1.87", "C124": "H127 1.09, H129 1.10, H128 1.10, N125 1.45", "N125": "C124 1.45, C126 1.45, Si106 1.72"}, "bader_charges_e": {"Si106": 3.08, "C124": 0.42, "N125": -1.53}, "homo_lumo_gap_eV": {"r²SCAN+rVV10": 4.71, "HSE06-D3(BJ)": 5.07}}, "the bound molecule": {"bonded_neighbours_Å": {"H102": "N100 1.01", "Si106": "N116 1.72, N125 1.76, C111 1.86, C107 1.87", "C124": "H127 1.09, H129 1.10, H128 1.10, N125 1.46", "N125": "C126 1.46, C124 1.46, Si106 1.76"}, "bader_charges_e": {"H102": 0.41, "Si106": 3.08, "C124": 0.36, "N125": -1.48, "sum over the atoms from the gas": -0.01}, "gap_eV": {"r²SCAN+rVV10": 3.72, "HSE06-D3(BJ)": 4.29}, "dipole_e_Å": 0.57}}, "vibrations": {"method": "r²SCAN+rVV10, harmonic, with imaginary wavenumbers written as negative", "moving_atoms": "C6H18N2Si", "zero_point_energy_less_the_reactants_eV": 0.04, "wavenumbers_per_cm": [3101, 3100, 3096, 3094, 3091, 3091, 3088, 3080, 3021, 3015, 3014, 3002, 2988, 2974, 2945, 2932, 2926, 2912, 1523, 1516, 1501, 1497, 1489, 1486, 1477, 1472, 1469, 1463, 1452, 1451, 1445, 1439, 1434, 1430, 1319, 1281, 1273, 1267, 1192, 1175, 1163, 1154, 1124, 1118, 1092, 1079, 1016, 963, 840, 833, 791, 747, 695, 679, 664, 578, 402, 396, 378, 336, 314, 292, 288, 268, 249, 238, 225, 201, 199, 174, 166, 149, 130, 122, 100, 87, 52, 52, 32, 25, 23]}, "positions_Å": "N100 7.01 7.52 14.03; H102 7.14 8.29 14.67; Si106 6.18 9.98 17.05; C107 6.52 10.24 18.88; H108 7.06 11.18 19.03; H109 5.59 10.30 19.45; H110 7.13 9.45 19.31; C111 5.22 11.42 16.36; H112 4.20 11.41 16.76; H113 5.15 11.41 15.27; H114 5.68 12.37 16.65; C115 4.19 8.38 15.90; N116 5.27 8.54 16.85; C117 5.51 7.33 17.61; H118 3.27 8.07 16.41; H119 3.98 9.31 15.38; H120 4.42 7.61 15.14; H121 6.28 7.49 18.37; H122 5.84 6.50 16.97; H123 4.60 7.00 18.13; C124 8.61 8.81 16.61; N125 7.72 9.90 16.21; C126 8.49 11.14 16.11; H127 8.06 7.87 16.70; H128 9.11 9.01 17.58; H129 9.40 8.68 15.86; H130 7.85 11.95 15.75; H131 9.30 11.01 15.38; H132 8.94 11.44 17.07"}, "reactions": [{"sort": "exchange of its NMe₂ with the face's N–H", "equation": "N–H* + SiMe₂(NMe₂)₂ → N–SiMe₂(NMe₂)* + HNMe₂", "reacting_bonds": {"where_the_path's_search_began": "at an NH₂ bonded to one Si, with that group's own hydrogen", "bonds_to_form": ["H102–N125", "Si106–N100"], "bonds_to_break": ["N100–H102"], "bonds_free_to_break_or_stay": ["Si106–N125"]}, "outcome": "One saddle was found on the path.", "values": [{"quantity": "barrier, from the bound molecule to the highest saddle", "eV": {"r²SCAN+rVV10": 1.43, "HSE06-D3(BJ)": 1.43, "optB88-vdW": 1.43, "rev-vdW-DF2": 1.38, "ωB97M-V": 1.49}, "agreement": "The slab's 5 methods with dispersion span 0.11 eV, or 8% of r²SCAN+rVV10's value."}, {"quantity": "energy of the highest saddle, from the reactants apart", "eV": {"r²SCAN+rVV10": 0.68, "HSE06-D3(BJ)": 0.61, "optB88-vdW": 0.5, "rev-vdW-DF2": 0.72, "ωB97M-V": 0.62}, "agreement": "The slab's 5 methods with dispersion agree on the sign, and span 0.22 eV, or 32% of r²SCAN+rVV10's value."}, {"quantity": "reaction energy with all the products on the surface, from the reactants apart", "eV": {"r²SCAN+rVV10": -0.9, "HSE06-D3(BJ)": -1.1, "optB88-vdW": -1.08, "rev-vdW-DF2": -0.82, "ωB97M-V": -0.99}, "agreement": "The slab's 5 methods with dispersion agree on the sign, and span 0.28 eV, or 31% of r²SCAN+rVV10's value."}, {"quantity": "reaction energy with the by-product in the gas, from the reactants apart", "eV": {"r²SCAN+rVV10": -0.47, "HSE06-D3(BJ)": -0.62, "optB88-vdW": -0.56, "rev-vdW-DF2": -0.41, "ωB97M-V": -0.55}, "agreement": "The slab's 5 methods with dispersion agree on the sign, and span 0.21 eV, or 45% of r²SCAN+rVV10's value."}, {"quantity": "desorption energy of the by-product, which includes the surface's relaxation afterwards, with no barrier searched for", "eV": {"r²SCAN+rVV10": 0.43, "HSE06-D3(BJ)": 0.48, "optB88-vdW": 0.52, "rev-vdW-DF2": 0.41, "ωB97M-V": 0.45}, "agreement": "The slab's 5 methods with dispersion agree on the sign, and span 0.11 eV, or 26% of r²SCAN+rVV10's value."}], "states": [{"state": "the path's start", "is": "a minimum", "energy_eV": -0.68, "lengths_Å": {"H102–N125": 2.23, "Si106–N100": 3.77, "N100–H102": 1.01, "Si106–N125": 1.75}, "bonded_neighbours_Å": {"N100": "H101 1.01, H102 1.01, Si64 1.71", "H102": "N100 1.01", "Si106": "N116 1.72, N125 1.75, C107 1.87, C111 1.88", "N125": "C124 1.46, C126 1.46, Si106 1.75"}, "bader_charges_e": {"N100": -1.61, "H102": 0.43, "Si106": 3.08, "N125": -1.5, "sum over the atoms from the gas": 0.0}, "gap_eV": {"r²SCAN+rVV10": 3.8, "HSE06-D3(BJ)": 4.39}, "dipole_e_Å": 0.45}, {"state": "the saddle", "is": "a saddle", "energy_eV": 0.68, "lengths_Å": {"H102–N125": 1.07, "Si106–N100": 2.45, "N100–H102": 1.69, "Si106–N125": 1.91}, "angles_deg": {"N100–H102–N125": 129, "Si106–N125–H102": 94, "H102–N100–Si106": 63, "N125–Si106–N100": 69}, "imaginary_wavenumber_per_cm": 146, "bonded_neighbours_Å": {"N100": "H101 1.02, Si64 1.68", "H102": "N125 1.07", "Si106": "N116 1.72, N125 1.91, C107 1.86, C111 1.90", "N125": "H102 1.07, C124 1.47, C126 1.48, Si106 1.91"}, "bader_charges_e": {"N100": -1.78, "H102": 0.5, "Si106": 3.03, "N125": -1.36}, "gap_eV": {"r²SCAN+rVV10": 3.58, "HSE06-D3(BJ)": 4.13}, "dipole_e_Å": 0.6}, {"state": "the path's end", "is": "a minimum", "energy_eV": -0.9, "lengths_Å": {"H102–N125": 1.02, "Si106–N100": 1.75, "N100–H102": 4.93, "Si106–N125": 4.61}, "bonded_neighbours_Å": {"N100": "H101 1.02, Si64 1.73, Si106 1.75", "H102": "N125 1.02", "Si106": "N116 1.73, N100 1.75, C111 1.86, C107 1.87", "N125": "H102 1.02, C124 1.45, C126 1.45"}, "bader_charges_e": {"N100": -1.97, "H102": 0.39, "Si106": 3.08, "N125": -1.07}, "gap_eV": {"r²SCAN+rVV10": 3.87, "HSE06-D3(BJ)": 4.57}, "dipole_e_Å": 0.31}, {"state": "the surface after the step", "is": "a minimum", "lengths_Å": {"Si106–N100": 1.75}, "bonded_neighbours_Å": {"N100": "H101 1.02, Si64 1.73, Si106 1.75", "Si106": "N116 1.73, N100 1.75, C107 1.87, C111 1.87"}, "bader_charges_e": {"N100": -1.97, "Si106": 3.08}, "gap_eV": {"r²SCAN+rVV10": 3.83, "HSE06-D3(BJ)": 4.49}, "band_edges_from_the_vacuum_eV": {"r²SCAN+rVV10": {"highest_filled": -4.68, "lowest_empty": -0.86}, "HSE06-D3(BJ)": {"highest_filled": -5.31, "lowest_empty": -0.82}}, "dipole_e_Å": 0.39}, {"state": "the leaving gas", "is": "a molecule of C₂H₇N", "lengths_Å": {"H102–N125": 1.01}, "bonded_neighbours_Å": {"H102": "N125 1.01", "N125": "H102 1.01, C126 1.45, C124 1.45"}, "bader_charges_e": {"H102": 0.34, "N125": -1.03}, "homo_lumo_gap_eV": {"r²SCAN+rVV10": 5.15, "HSE06-D3(BJ)": 5.61}}], "vibrations_at_its_top": {"method": "r²SCAN+rVV10, harmonic, with imaginary wavenumbers written as negative", "moving_atoms": "C6H20N3Si", "zero_point_energy_less_the_reactants_eV": 0.07, "wavenumbers_per_cm": [3438, 3142, 3119, 3118, 3116, 3114, 3110, 3092, 3089, 3085, 3081, 3041, 3010, 3008, 3006, 2991, 2971, 2946, 2939, 2665, 1547, 1523, 1505, 1501, 1490, 1489, 1481, 1473, 1468, 1466, 1458, 1456, 1453, 1448, 1443, 1427, 1421, 1316, 1271, 1267, 1252, 1200, 1193, 1164, 1140, 1120, 1095, 1084, 1066, 1042, 1014, 993, 915, 859, 832, 792, 769, 748, 708, 660, 616, 534, 471, 441, 395, 373, 360, 333, 311, 299, 290, 273, 258, 246, 233, 227, 221, 214, 172, 156, 143, 128, 114, 113, 79, 66, 42, 32, 22, -146]}, "positions_Å": {"the saddle": "Si64 7.87 7.48 12.62; N100 7.02 7.42 14.07; H101 6.91 6.42 14.24; H102 5.47 7.81 14.62; Si106 6.78 8.02 16.44; C107 7.60 9.62 15.93; H108 6.89 10.22 15.35; H109 7.90 10.19 16.80; H110 8.46 9.42 15.29; C111 6.09 8.44 18.16; H112 6.91 8.43 18.89; H113 5.32 7.76 18.54; H114 5.66 9.44 18.17; C115 8.99 6.34 16.04; N116 7.77 6.66 16.75; C117 7.48 5.68 17.78; H118 8.92 5.39 15.50; H119 9.22 7.12 15.31; H120 9.83 6.26 16.75; H121 7.38 4.68 17.36; H122 6.56 5.92 18.31; H123 8.29 5.63 18.53; C124 4.05 8.79 15.87; N125 5.07 7.77 15.61; C126 4.52 6.41 15.80; H127 4.44 9.78 15.63; H128 3.74 8.76 16.92; H129 3.19 8.61 15.24; H130 5.31 5.68 15.61; H131 3.69 6.24 15.12; H132 4.18 6.29 16.83", "the surface after the step": "Si64 7.90 7.50 12.56; N100 6.95 7.49 14.01; H101 6.18 6.83 13.91; Si106 7.31 7.75 15.70; C107 8.20 9.38 15.88; H108 7.50 10.21 15.71; H109 8.58 9.49 16.90; H110 9.04 9.49 15.19; C111 5.64 7.77 16.54; H112 5.73 7.75 17.62; H113 5.02 6.92 16.24; H114 5.09 8.68 16.26; C115 9.71 6.50 16.24; N116 8.28 6.55 16.46; C117 7.73 5.24 16.76; H118 9.98 5.89 15.37; H119 10.10 7.51 16.09; H120 10.22 6.07 17.12; H121 7.91 4.52 15.94; H122 6.66 5.30 16.94; H123 8.20 4.82 17.66"}}], "rates": {"about": "Rates are by transition-state theory, from each named method's energies on r²SCAN+rVV10's structures, with a value for each temperature. The spread is the range of the methods' logarithms. rev-vdW-DF2 and optB88-vdW are close kin, so their agreement shows little. Gases are ideal, with their translation, rigid rotation, symmetry number and spin. Calculated vibrations are r²SCAN+rVV10's harmonic ones, of the whole molecule and of the surface's light atoms that it engages. A small imaginary one counts as real, and any under 50 cm⁻¹ is raised to that. Every site is taken to cover 0.2 nm², to match the calculated one, to ignore its neighbours and to trap each molecule that strikes it while it's empty. Desorption follows from that by detailed balance. “At once” marks a constant over kT/h, about 10¹³ s⁻¹, where this theory fails and no spread is given. A reaction's rate is how fast an unreacted site is converted for good, if that were its only reaction. A product can fall back until its by-product leaves, or until a further step uses it up, which is assumed to take a second. Only the time that a site spends unreacted is counted, so a rate can exceed that step's. The rate includes the wait for a molecule, so it can't exceed the collisions, and methods that all reach that limit may still differ on the barrier. Tunnelling, other conformers and a weakly bound molecule's free gliding are left out, so the spread isn't the whole error. These are single steps on an ideal face, and not rates of growth.", "celsius": [150, 250, 350, 450], "gas_pressure_Pa": 10, "log10_collisions_with_a_site_per_second": [4.3, 4.3, 4.2, 4.2], "the_whole_molecule": {"vibrations": "calculated", "entropy_of_adsorption_J_per_mol_K_at_250_C_and_1_bar": -194, "desorption": {"log10_prefactor_per_second_at_250_C": 18.2, "arrhenius_activation_energy_eV_at_250_C": {"r²SCAN+rVV10": 0.64, "rev-vdW-DF2": 0.55, "optB88-vdW": 0.81, "HSE06-D3(BJ)": 0.7, "ωB97M-V": 0.75}, "log10_rate_constant_per_second": {"r²SCAN+rVV10": [10.6, 12.0, 13.0, "at once"], "rev-vdW-DF2": [11.7, 12.9, "at once", "at once"], "optB88-vdW": [8.6, 10.4, 11.7, 12.5], "HSE06-D3(BJ)": [9.9, 11.5, 12.5, "at once"], "ωB97M-V": [9.2, 11.0, 12.1, 12.9], "spread": [3.1, 2.5, null, null]}}, "log10_share_of_sites_taken_if_it_did_not_react": {"r²SCAN+rVV10": [-6.2, -7.8, -8.8, -9.5], "rev-vdW-DF2": [-7.3, -8.7, -9.5, -10.1], "optB88-vdW": [-4.2, -6.1, -7.4, -8.3], "HSE06-D3(BJ)": [-5.5, -7.2, -8.3, -9.1], "ωB97M-V": [-4.9, -6.7, -7.9, -8.7], "spread": [3.1, 2.6, 2.1, 1.8]}}, "reactions": [{"equation": "N–H* + SiMe₂(NMe₂)₂ → N–SiMe₂(NMe₂)* + HNMe₂", "vibrations": "calculated", "over_its_transition_state_from_the_bound_molecule": {"log10_prefactor_per_second_at_250_C": 11.3, "arrhenius_activation_energy_eV_at_250_C": {"r²SCAN+rVV10": 1.42, "rev-vdW-DF2": 1.38, "optB88-vdW": 1.42, "HSE06-D3(BJ)": 1.42, "ωB97M-V": 1.49}, "log10_rate_constant_per_second": {"r²SCAN+rVV10": [-5.6, -2.4, -0.2, 1.4], "rev-vdW-DF2": [-5.1, -1.9, 0.2, 1.7], "optB88-vdW": [-5.6, -2.4, -0.2, 1.4], "HSE06-D3(BJ)": [-5.6, -2.4, -0.2, 1.4], "ωB97M-V": [-6.4, -3.0, -0.7, 1.0], "spread": [1.3, 1.1, 0.9, 0.7]}}, "log10_reverse_rate_constant_per_second": {"r²SCAN+rVV10": [-7.6, -4.0, -1.6, 0.1], "rev-vdW-DF2": [-7.2, -3.7, -1.3, 0.4], "optB88-vdW": [-7.7, -4.2, -1.7, 0.0], "HSE06-D3(BJ)": [-9.2, -5.4, -2.7, -0.8], "ωB97M-V": [-8.1, -4.5, -2.0, -0.2], "spread": [2.0, 1.7, 1.4, 1.2]}, "desorption_of_its_by_product": {"log10_rate_constant_per_second": {"r²SCAN+rVV10": [12.3, "at once", "at once", "at once"], "rev-vdW-DF2": [12.6, "at once", "at once", "at once"], "optB88-vdW": [11.3, 12.3, 12.9, "at once"], "HSE06-D3(BJ)": [11.7, 12.6, "at once", "at once"], "ωB97M-V": [12.1, 12.9, "at once", "at once"], "spread": [1.3, null, null, null]}}, "log10_chance_that_a_colliding_molecule_reacts_before_it_leaves": {"r²SCAN+rVV10": [-16.2, -14.4, -13.2, -12.3], "rev-vdW-DF2": [-16.7, -14.9, -13.6, -12.6], "optB88-vdW": [-14.1, -12.8, -11.8, -11.1], "HSE06-D3(BJ)": [-15.5, -13.8, -12.7, -11.9], "ωB97M-V": [-15.6, -13.9, -12.8, -12.0], "spread": [2.6, 2.1, 1.8, 1.5]}, "log10_rate_per_site_per_second": {"r²SCAN+rVV10": [-11.9, -10.2, -9.0, -8.1], "rev-vdW-DF2": [-12.4, -10.6, -9.3, -8.4], "optB88-vdW": [-9.8, -8.5, -7.6, -6.9], "HSE06-D3(BJ)": [-11.1, -9.6, -8.5, -7.7], "ωB97M-V": [-11.3, -9.7, -8.6, -7.7], "spread": [2.6, 2.1, 1.7, 1.5]}}]}, "run_times": ["placing of the adsorbate's starts, by geometry alone: 3 s on 4 vCPUs (AMD EPYC).", "relaxations with a learned potential, and not DFT, 2 runs (132 atoms): 1 to 54 s each on one shared H100.", "anneals by molecular dynamics, and relaxations with a learned potential, and not DFT, 2 runs (122 to 132 atoms): 36 to 67 s each on one shared H100.", "search for poses with the learned potential PET-MAD-S 1.6.0 and D3 (132 atoms): 2,144 s on 16 vCPUs (AMD EPYC).", "r²SCAN+rVV10 relaxation, with the learned potential PET-MAD choosing the steps, 12 runs (105 to 132 atoms): 32 to 69 s each on 16 vCPUs (AMD EPYC).", "r²SCAN+rVV10 single point, with a search for lower electronic states, 9 runs (105 to 132 atoms): 32 to 55 s each on 16 vCPUs (AMD EPYC).", "r²SCAN+rVV10 relaxation of a molecule in the DFT code, with the learned potential PET-MAD choosing the steps, 2 runs (10 to 27 atoms): 21 to 34 s each on 8 vCPUs (AMD EPYC).", "r²SCAN+rVV10 single point of a molecule in the DFT code, with a search for lower electronic states, 2 runs (10 to 27 atoms): 19 to 32 s each on 8 vCPUs (AMD EPYC).", "search for the step's paths with the learned potential PET-MAD and D3(BJ) (132 atoms): 4,710 s on 16 vCPUs (AMD EPYC).", "first guesses at the step's saddles with the learned potential PET-MAD and D3(BJ) (132 atoms): 636 s on 16 vCPUs (AMD EPYC).", "searches for saddles and their ends with a learned potential, and not DFT, 3 runs (132 atoms): 40 to 197 s each on one shared H100.", "turning groups about their bonds, with no energies: 2 s on 4 vCPUs (AMD EPYC).", "checks of the proposed structures with the learned potential PET-MAD and D3(BJ) (132 atoms): 183 s on 8 vCPUs (Intel Xeon).", "r²SCAN+rVV10 search for saddles and their ends in the DFT code, with the learned potential PET-MAD choosing the steps (132 atoms): 889 s on 16 vCPUs (AMD EPYC).", "rev-vdW-DF2 single point of a molecule in the DFT code, with a search for lower electronic states, 2 runs (10 to 27 atoms): 16 to 26 s each on 8 vCPUs (AMD EPYC).", "optB88-vdW single point of a molecule in the DFT code, with a search for lower electronic states, 2 runs (10 to 27 atoms): 15 to 21 s each on 8 vCPUs (AMD EPYC).", "HSE06-D3(BJ) single point of a molecule in the DFT code, with a search for lower electronic states (27 atoms): 16 s on one H200.", "ωB97M-V single point of a molecule in the DFT code, with a search for lower electronic states (27 atoms): 20 s on one H200.", "HSE06-D3(BJ) single point of a molecule in the DFT code, with a search for lower electronic states (10 atoms): 18 s on 8 vCPUs (AMD EPYC).", "ωB97M-V single point of a molecule in the DFT code, with a search for lower electronic states (10 atoms): 42 s on 8 vCPUs (AMD EPYC).", "rev-vdW-DF2 single point, with a search for lower electronic states, 2 runs (105 to 132 atoms): 24 to 40 s each on 16 vCPUs (AMD EPYC).", "optB88-vdW single point, with a search for lower electronic states, 2 runs (105 to 132 atoms): 27 to 33 s each on 16 vCPUs (AMD EPYC).", "HSE06-D3(BJ) single point, with a search for lower electronic states, 2 runs (105 to 132 atoms): 12 to 19 s each on one H200.", "ωB97M-V single point, with a search for lower electronic states, 2 runs (105 to 132 atoms): 24 to 26 s each on one H200.", "rev-vdW-DF2 single points on 4 structures in the DFT code, with a search for lower electronic states (132 atoms): 116 s on 16 vCPUs (AMD EPYC).", "optB88-vdW single points on 4 structures in the DFT code, with a search for lower electronic states (132 atoms): 140 s on 16 vCPUs (AMD EPYC).", "HSE06-D3(BJ) single points on 4 structures in the DFT code, with a search for lower electronic states (132 atoms): 49 s on one H200.", "ωB97M-V single points on 4 structures in the DFT code, with a search for lower electronic states (132 atoms): 97 s on one H200.", "r²SCAN+rVV10 force constants by finite differences in the DFT code, 12 runs (105 to 132 atoms): 139 to 577 s each on 16 vCPUs (AMD EPYC).", "r²SCAN+rVV10 force constants by finite differences in the DFT code, 2 runs (10 to 27 atoms): 194 to 1,306 s each on 8 vCPUs (AMD EPYC)."]}